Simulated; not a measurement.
{"material": "Rh₂Ge on CdSe(0001)", "family": "semiconductors under one contact", "design": {"semiconductor": "CdSe", "face": "(0001)", "contact": "Rh2Ge"}, "name": "Rh₂Ge on CdSe(0001)", "semiconductor": "CdSe", "semiconductor_face": "(0001)", "contact": "Rh2Ge", "contact_structure": "Co₂Si type", "contact_space_group": "Pnma", "spin": "none, so any magnetic order is left out", "terminating_element": null, "segregated_element": null, "method": "Periodic cells of alternating semiconductor and contact, each with two interfaces and its own orientation of the contact, which takes the strain. The learned potential PET-MAD chose each cell's endings and arrangement. Our DFT code then relaxed all but the semiconductor's middle in r²SCAN (PAW, 480 eV). A barrier joins r²SCAN's Fermi level to the bulk's HSE06 band edges through the electrostatic potential in that middle, with spin–orbit coupling in the valence edge. It is the named face's, and the interface energy is the mean of that face's and the opposite one's. The interface energy is against the bulk semiconductor and the strained contact, whose strain energy is the learned potential's, at the chemical potentials given, which are in the middle of any range that is left free, and against the pure element for any added atoms. That with no reservoir has each cell at the potentials that favour it least, of those that the two crystals allow. A relaxation has settled once its forces are under 0.12 eV/Å and the next step promises under 0.03 eV, or once they are under 0.35 eV/Å and two steps have gained under 0.03 eV.", "check_against_measurements": {"summary": "The calculated electron barriers were compared with 84 published values, for cleanly laid metals and a few silicides on 16 semiconductors, and their difference between two semiconductors under one contact was 0.42 eV off (root mean square), or 0.38 eV without two partly finished cases. Diamond, SiC, GaN and ZnO were then set aside, as their barriers had been 0.6 to 1.2 eV off in separate checks of changing the contact, and on the other eleven it was 0.30 eV off, against 0.58 eV for predicting none, with barriers that were 0.16 eV too low on average, and nearly 0.4 eV on ZnS, ZnTe and CdTe. The difference between two contacts on one III–V crystal was worse than predicting none, and so was that between two nitrides or other such compounds on Si or Ge. On Ge, counting a later comparison, six of the seven contacts that were calculated under 0.35 eV measure 0.49 to 0.60. The ordered alloys, InAs, GaSb, AlSb, AlP, BP, BAs, BeTe, CdSe, the polar faces of CdS, compound contacts on any of these but Si and Ge, hole barriers, interface energies and the effect of changing the face are unchecked.", "properties": {"electron barrier": {"bar": "missed, with an error in a change of 0.42 eV, against a bar of 0.40 and 1.50 for predicting no change, once two partly finished cases are counted", "least_change_taken_as_resolved": "0.45 eV"}}, "failed": {"a barrier's change between two contacts on one III–V crystal": "an error in a change of 0.22 eV, against a bar of 0.40 and 0.17 for predicting no change", "a barrier's change between two nitrides or other such compounds on Si or Ge": "an error in a change of 0.36 eV, against a bar of 0.40 and 0.26 for predicting no change"}}, "notes": ["with one cell, the barrier is that of the arrangement found, and another search could give a different one", "on this polar face the barrier is rough, as the potential's slope in the semiconductor's middle is followed in a straight line to the face", "every interface is clean and at 0 K; the search lets the outer 3 to 4 Å of each crystal mix, which for a reactive metal can take up most or all of the contact, as that may be only 11 Å thick", "the search is short and can miss the lowest arrangement, and the barriers have no image lowering or band bending", "the k-mesh is shifted to leave out the zone's centre, so states at a band's very edge aren't sampled; a negative barrier means that the Fermi level lies in the band, and its size is rough", "VASP supplied the band edges' small steps from the k-mesh to the true extrema, and the spin–orbit shift", "the search could add or remove outer atoms, so the element that meets the contact needn't be the one that usually ends this face"], "caution": "Some of these results are doubtful; see the notes after them.", "electron_barrier_eV": -0.15, "hole_barrier_eV": 1.56, "hse06_band_gap_eV": 1.41, "interface_energy_J_per_m2": 0.84, "interface_energy_with_no_reservoir_J_per_m2": 1.21, "values_are": "means over the cells", "cells_without_a_result": 0, "barrier_standard_error_eV": 0.14, "barrier_standard_error_is": "from the 0.14 eV by which such a contact's cells usually scatter", "chemical_potentials_against_the_elements_eV": {"Cd": -0.76, "Se": -0.76, "Rh": -0.35, "Ge": -0.7}, "cells": [{"contact_face": "(001)", "contact_strains_percent": [-1.1, -6.1], "area_angstrom2": 81.8, "formula": "Cd33Ge32Rh64Se38", "electron_barrier_eV": -0.15, "hole_barrier_eV": 1.56, "interface_energy_J_per_m2": 0.84, "rough_electron_barrier_at_the_opposite_face_eV": 0.22, "k_mesh": [4, 4, 1], "largest_force_eV_per_angstrom": 0.096, "relaxation_settled": true, "thickest_mixed_layer_angstrom": 0.0, "contact_atoms": 96, "contact_atoms_over_3.6_angstrom_from_the_semiconductors": 71, "structure_from_the_learned_potential": {"lattice_angstrom": [[0.0, 7.528, 0.0], [-10.865, -3.764, 0.0], [-1.929, 0.307, 41.853]], "species": ["Rh", "Rh", "Rh", "Rh", "Ge", "Ge", "Ge", "Ge", "Rh", "Rh", "Rh", "Rh", "Rh", "Rh", "Rh", "Rh", "Ge", "Ge", "Ge", "Ge", "Rh", "Rh", "Rh", "Rh", "Se", "Se", "Se", "Se", "Cd", "Cd", "Cd", "Se", "Se", "Se", "Se", "Se", "Cd", "Cd", "Cd", "Cd", "Cd", "Se", "Se", "Se", "Se", "Se", "Cd", "Cd", "Cd", "Cd", "Cd", "Se", "Se", "Se", "Se", "Se", "Cd", "Cd", "Cd", "Cd", "Cd", "Se", "Se", "Se", "Se", "Se", "Cd", "Cd", "Cd", "Cd", "Cd", "Se", "Se", "Se", "Se", "Se", "Cd", "Cd", "Cd", "Cd", "Cd", "Se", "Se", "Se", "Se", "Se", "Cd", "Cd", "Cd", "Cd", "Cd", "Se", "Se", "Se", "Se", "Rh", "Rh", "Rh", "Rh", "Ge", "Ge", "Ge", "Ge", "Rh", "Rh", "Rh", "Rh", "Rh", "Rh", "Rh", "Rh", "Ge", "Ge", "Ge", "Ge", "Rh", "Rh", "Rh", "Rh", "Rh", "Rh", "Rh", "Rh", "Ge", "Ge", "Ge", "Ge", "Rh", "Rh", "Rh", "Rh", "Rh", "Rh", "Rh", "Rh", "Ge", "Ge", "Ge", "Ge", "Rh", "Rh", "Rh", "Rh", "Rh", "Rh", "Rh", "Rh", "Ge", "Ge", "Ge", "Ge", "Rh", "Rh", "Rh", "Rh", "Rh", "Rh", "Rh", "Rh", "Ge", "Ge", "Ge", "Ge", "Rh", "Rh", "Rh", "Rh"], "cartesian_positions_angstrom": [[-7.16, 3.828, -16.826], [-1.672, 3.828, -16.816], [-7.165, 0.066, -16.808], [-1.713, 0.066, -16.805], [-4.731, 3.83, -16.412], [-4.72, 0.066, -16.402], [-10.123, 0.066, -16.393], [-10.159, 3.83, -16.375], [-3.372, 1.973, -15.627], [-3.37, 5.687, -15.631], [-8.815, -1.833, -15.59], [-8.815, 1.967, -15.589], [-6.103, 1.982, -14.891], [-6.103, -1.849, -14.898], [-0.67, 5.742, -14.855], [-0.672, 1.922, -14.849], [-2.105, 3.833, -14.386], [-7.52, 0.067, -14.366], [-7.545, 3.83, -14.362], [-2.134, 0.068, -14.356], [-4.405, 0.063, -13.862], [-9.827, 0.068, -13.751], [-4.382, 3.833, -13.687], [-9.782, 3.832, -13.607], [-5.289, 1.872, -12.555], [-5.306, -1.742, -12.555], [-10.794, -1.781, -12.517], [-10.798, 1.916, -12.523], [-8.097, 0.042, -11.683], [-2.697, 3.8, -11.634], [-8.118, 3.851, -11.513], [-6.584, 3.774, -9.393], [-10.82, 3.744, -9.469], [-4.306, -0.03, -9.518], [-8.596, -0.008, -9.172], [-2.172, 3.78, -9.15], [-10.825, -1.395, -8.435], [-6.317, -1.253, -8.4], [-8.765, 2.571, -8.356], [-2.154, 6.435, -8.432], [-4.365, 2.336, -8.437], [-10.865, -1.255, -5.757], [-6.519, -1.255, -5.757], [-8.692, 2.509, -5.757], [-2.173, 6.273, -5.757], [-4.346, 2.509, -5.757], [-8.692, 0.0, -4.877], [-4.346, 0.0, -4.877], [-6.519, 3.764, -4.877], [0.0, 0.0, -4.877], [-2.173, 3.764, -4.877], [-8.692, 0.0, -2.212], [-4.346, 0.0, -2.212], [-6.519, 3.764, -2.212], [0.0, 0.0, -2.212], [-2.173, 3.764, -2.212], [-10.865, -1.255, -1.332], [-6.519, -1.255, -1.332], [-8.692, 2.509, -1.332], [-2.173, 6.273, -1.332], [-4.346, 2.509, -1.332], [-10.865, -1.255, 1.332], [-6.519, -1.255, 1.332], [-8.692, 2.509, 1.332], [-2.173, 6.273, 1.332], [-4.346, 2.509, 1.332], [-8.692, 0.0, 2.212], [-4.346, 0.0, 2.212], [-6.519, 3.764, 2.212], [0.0, 0.0, 2.212], [-2.173, 3.764, 2.212], [-8.692, 0.0, 4.877], [-4.346, 0.0, 4.877], [-6.519, 3.764, 4.877], [0.0, 0.0, 4.877], [-2.173, 3.764, 4.877], [-10.865, -1.255, 5.757], [-6.519, -1.255, 5.757], [-8.692, 2.509, 5.757], [-2.173, 6.273, 5.757], [-4.346, 2.509, 5.757], [-11.039, -1.191, 8.502], [-6.557, -1.269, 8.469], [-8.581, 2.568, 8.426], [-2.059, 6.233, 8.466], [-4.469, 2.444, 8.345], [-2.455, 3.778, 9.431], [-4.287, -0.05, 9.059], [-10.763, 3.815, 9.274], [-8.759, 0.033, 9.113], [-6.485, 3.815, 9.574], [-4.446, 4.148, 11.393], [-9.276, -3.349, 11.653], [-9.323, 0.363, 11.757], [-3.85, 0.379, 11.758], [-4.5, 2.315, 12.991], [-10.037, 2.285, 12.968], [-4.494, -1.565, 12.995], [-10.04, -1.521, 13.018], [-1.454, 2.306, 13.518], [-1.447, 5.976, 13.51], [-6.78, 2.274, 13.535], [-6.777, -1.518, 13.542], [-8.228, 4.142, 14.0], [-8.201, 0.382, 13.959], [-2.795, 0.376, 14.048], [-2.833, 4.141, 14.198], [-0.12, 0.368, 14.808], [-5.522, 0.375, 14.792], [-5.549, 4.138, 14.855], [-0.125, 4.149, 14.829], [-9.617, 2.258, 15.536], [-9.635, -1.508, 15.561], [-4.204, -1.502, 15.615], [-4.202, 2.25, 15.614], [-7.226, -1.495, 15.98], [-7.218, 2.24, 15.979], [-1.772, 2.234, 16.001], [-1.779, 6.041, 16.004], [-3.65, 4.135, 17.061], [-9.106, 4.132, 17.023], [-3.656, 0.375, 17.054], [-9.106, 0.378, 17.027], [-6.648, 4.138, 17.4], [-1.187, 0.374, 17.432], [-6.639, 0.373, 17.41], [-1.188, 4.14, 17.396], [-5.29, 2.258, 18.19], [0.147, 6.016, 18.202], [-5.289, -1.51, 18.188], [0.148, 2.261, 18.198], [-8.004, 2.255, 18.825], [-2.57, 6.021, 18.844], [-8.005, -1.507, 18.822], [-2.569, 2.254, 18.844], [-3.926, 4.138, 19.612], [-9.352, -3.389, 19.599], [-3.926, 0.375, 19.616], [-9.353, 0.374, 19.603], [-6.383, 4.137, 19.981], [-0.942, 0.372, 19.995], [-6.38, 0.371, 19.985], [-0.947, 4.135, 19.987], [-4.476, 2.257, 21.055], [-9.906, 2.255, 21.04], [-4.475, -1.511, 21.056], [-9.905, -1.509, 21.041], [-6.932, 2.256, 21.425], [-1.503, 6.018, 21.427], [-6.931, -1.509, 21.427], [-1.503, 2.256, 21.428], [-2.85, 4.138, 22.21], [-8.282, 4.137, 22.2], [-2.851, 0.374, 22.211], [-8.285, 0.374, 22.199], [-5.576, 4.138, 22.852], [-0.137, 0.373, 22.829], [-5.57, 0.373, 22.848], [-0.14, 4.137, 22.832], [-4.215, 2.258, 23.626], [-9.659, 2.253, 23.611], [-4.215, -1.512, 23.627], [-9.66, -1.507, 23.612], [-7.201, 2.246, 24.007], [-1.744, 6.023, 24.015], [-7.202, -1.503, 24.007], [-1.744, 2.249, 24.015]]}, "structure_relaxed_in_r2scan": {"lattice_angstrom": [[0.0, 7.528, 0.0], [-10.865, -3.764, 0.0], [-1.933, 0.312, 41.863]], "species": ["Rh", "Rh", "Rh", "Rh", "Ge", "Ge", "Ge", "Ge", "Rh", "Rh", "Rh", "Rh", "Rh", "Rh", "Rh", "Rh", "Ge", "Ge", "Ge", "Ge", "Rh", "Rh", "Rh", "Rh", "Se", "Se", "Se", "Se", "Cd", "Cd", "Cd", "Se", "Se", "Se", "Se", "Se", "Cd", "Cd", "Cd", "Cd", "Cd", "Se", "Se", "Se", "Se", "Se", "Cd", "Cd", "Cd", "Cd", "Cd", "Se", "Se", "Se", "Se", "Se", "Cd", "Cd", "Cd", "Cd", "Cd", "Se", "Se", "Se", "Se", "Se", "Cd", "Cd", "Cd", "Cd", "Cd", "Se", "Se", "Se", "Se", "Se", "Cd", "Cd", "Cd", "Cd", "Cd", "Se", "Se", "Se", "Se", "Se", "Cd", "Cd", "Cd", "Cd", "Cd", "Se", "Se", "Se", "Se", "Rh", "Rh", "Rh", "Rh", "Ge", "Ge", "Ge", "Ge", "Rh", "Rh", "Rh", "Rh", "Rh", "Rh", "Rh", "Rh", "Ge", "Ge", "Ge", "Ge", "Rh", "Rh", "Rh", "Rh", "Rh", "Rh", "Rh", "Rh", "Ge", "Ge", "Ge", "Ge", "Rh", "Rh", "Rh", "Rh", "Rh", "Rh", "Rh", "Rh", "Ge", "Ge", "Ge", "Ge", "Rh", "Rh", "Rh", "Rh", "Rh", "Rh", "Rh", "Rh", "Ge", "Ge", "Ge", "Ge", "Rh", "Rh", "Rh", "Rh", "Rh", "Rh", "Rh", "Rh", "Ge", "Ge", "Ge", "Ge", "Rh", "Rh", "Rh", "Rh"], "cartesian_positions_angstrom": [[-7.162, 3.827, -16.859], [-1.684, 3.824, -16.856], [-7.17, 0.062, -16.858], [-1.733, 0.064, -16.825], [-4.731, 3.825, -16.435], [-4.717, 0.063, -16.436], [-10.133, 0.063, -16.41], [-10.18, 3.827, -16.381], [-3.338, 1.971, -15.642], [-3.337, 5.684, -15.646], [-8.779, -1.84, -15.615], [-8.778, 1.967, -15.615], [-6.08, 1.995, -14.918], [-6.079, -1.864, -14.922], [-0.651, 5.743, -14.859], [-0.651, 1.918, -14.858], [-2.082, 3.83, -14.43], [-7.487, 0.064, -14.434], [-7.532, 3.829, -14.395], [-2.143, 0.064, -14.349], [-4.436, 0.063, -13.903], [-9.769, 0.067, -13.776], [-4.339, 3.828, -13.714], [-9.745, 3.834, -13.624], [-5.318, 1.884, -12.606], [-5.322, -1.762, -12.607], [-10.783, -1.775, -12.563], [-10.779, 1.91, -12.566], [-8.169, 0.06, -11.665], [-2.753, 3.802, -11.612], [-8.187, 3.863, -11.467], [-6.591, 3.772, -9.368], [-10.811, 3.75, -9.447], [-4.289, -0.024, -9.499], [-8.587, -0.008, -9.142], [-2.188, 3.782, -9.133], [-10.828, -1.38, -8.444], [-6.303, -1.254, -8.403], [-8.763, 2.571, -8.349], [-2.149, 6.431, -8.432], [-4.384, 2.339, -8.431], [-10.865, -1.255, -5.757], [-6.519, -1.255, -5.757], [-8.692, 2.509, -5.757], [-2.173, 6.273, -5.757], [-4.346, 2.509, -5.757], [-8.692, 0.0, -4.877], [-4.346, 0.0, -4.877], [-6.519, 3.764, -4.877], [0.0, 0.0, -4.877], [-2.173, 3.764, -4.877], [-8.692, 0.0, -2.212], [-4.346, 0.0, -2.212], [-6.519, 3.764, -2.212], [0.0, 0.0, -2.212], [-2.173, 3.764, -2.212], [-10.865, -1.255, -1.332], [-6.519, -1.255, -1.332], [-8.692, 2.509, -1.332], [-2.173, 6.273, -1.332], [-4.346, 2.509, -1.332], [-10.865, -1.255, 1.332], [-6.519, -1.255, 1.332], [-8.692, 2.509, 1.332], [-2.173, 6.273, 1.332], [-4.346, 2.509, 1.332], [-8.692, 0.0, 2.212], [-4.346, 0.0, 2.212], [-6.519, 3.764, 2.212], [0.0, 0.0, 2.212], [-2.173, 3.764, 2.212], [-8.692, 0.0, 4.877], [-4.346, 0.0, 4.877], [-6.519, 3.764, 4.877], [0.0, 0.0, 4.877], [-2.173, 3.764, 4.877], [-10.865, -1.255, 5.757], [-6.519, -1.255, 5.757], [-8.692, 2.509, 5.757], [-2.173, 6.273, 5.757], [-4.346, 2.509, 5.757], [-11.04, -1.186, 8.489], [-6.551, -1.276, 8.454], [-8.567, 2.568, 8.413], [-2.038, 6.23, 8.463], [-4.472, 2.424, 8.331], [-2.47, 3.768, 9.427], [-4.277, -0.069, 9.074], [-10.741, 3.822, 9.279], [-8.747, 0.03, 9.132], [-6.474, 3.812, 9.599], [-4.446, 4.146, 11.398], [-9.274, -3.357, 11.667], [-9.345, 0.362, 11.768], [-3.865, 0.375, 11.79], [-4.497, 2.318, 13.032], [-10.016, 2.285, 13.007], [-4.494, -1.572, 13.038], [-10.021, -1.525, 13.049], [-1.451, 2.302, 13.477], [-1.442, 5.979, 13.478], [-6.791, 2.265, 13.52], [-6.79, -1.511, 13.52], [-8.251, 4.14, 14.022], [-8.25, 0.377, 13.98], [-2.809, 0.373, 14.049], [-2.833, 4.142, 14.213], [-0.137, 0.366, 14.809], [-5.577, 0.376, 14.817], [-5.562, 4.137, 14.88], [-0.155, 4.148, 14.84], [-9.63, 2.257, 15.552], [-9.645, -1.505, 15.57], [-4.197, -1.489, 15.607], [-4.187, 2.242, 15.596], [-7.232, -1.505, 15.968], [-7.229, 2.258, 15.97], [-1.766, 2.238, 15.986], [-1.78, 6.041, 15.992], [-3.637, 4.137, 17.053], [-9.08, 4.139, 17.025], [-3.633, 0.38, 17.051], [-9.077, 0.378, 17.031], [-6.633, 4.14, 17.396], [-1.176, 0.375, 17.416], [-6.624, 0.376, 17.379], [-1.18, 4.14, 17.382], [-5.28, 2.257, 18.186], [0.153, 6.019, 18.189], [-5.278, -1.503, 18.183], [0.154, 2.262, 18.191], [-7.986, 2.261, 18.841], [-2.552, 6.019, 18.846], [-7.984, -1.506, 18.838], [-2.552, 2.264, 18.847], [-3.908, 4.138, 19.603], [-9.342, -3.389, 19.583], [-3.905, 0.374, 19.598], [-9.334, 0.374, 19.59], [-6.354, 4.142, 19.982], [-0.924, 0.376, 19.989], [-6.357, 0.375, 19.976], [-0.918, 4.141, 19.985], [-4.495, 2.252, 21.034], [-9.925, 2.256, 21.023], [-4.491, -1.506, 21.034], [-9.926, -1.509, 21.021], [-6.938, 2.257, 21.426], [-1.508, 6.019, 21.434], [-6.935, -1.507, 21.429], [-1.508, 2.258, 21.431], [-2.864, 4.135, 22.184], [-8.297, 4.136, 22.173], [-2.864, 0.372, 22.182], [-8.297, 0.371, 22.172], [-5.571, 4.139, 22.83], [-0.138, 0.374, 22.812], [-5.567, 0.374, 22.83], [-0.142, 4.139, 22.816], [-4.217, 2.257, 23.619], [-9.663, 2.258, 23.605], [-4.216, -1.508, 23.621], [-9.664, -1.508, 23.603], [-7.207, 2.251, 23.993], [-1.758, 6.03, 24.014], [-7.209, -1.503, 23.995], [-1.756, 2.248, 24.01]]}}], "notes_on_the_results": {"notes": ["in cell 1 the two interfaces together are rich in the semiconductor's anions, as the search could choose among a face's endings and add atoms; a real contact with fewer to draw on could have another barrier", "at electron barriers under 0.16 eV the Fermi level is inside r²SCAN's own conduction band, whose electrons may hold the barrier up", "the search could add or remove atoms at the chemical potentials given, as if from a reservoir, and the interface energy includes what that gained; had the two crystals been their only source, with pure elements left over, the same cells would give 1.21 J/m², or less if those elements reacted in turn", "the calculated gap is 0.2 to 0.4 eV narrower than the measured one"]}, "run_times": ["structure search with the learned potential PET-MAD (167 atoms): 1,063 s on 16 vCPUs (AMD EPYC).", "r²SCAN relaxation in our DFT code (167 atoms): 315 s on 16 vCPUs (AMD EPYC).", "r²SCAN single point in our DFT code (167 atoms): 555 s on 60 vCPUs (AMD EPYC)."]}